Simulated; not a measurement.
{"formula": "NbV8W3", "space_group": "P3m1", "property": "electric field gradients and quadrupole couplings", "method": {"name": "r²SCAN", "program": "our DFT code", "known_error": "In our tests on 74 crystals, 83 quadrupole couplings of various elements lay typically 10% from the measured ones, and within 25% four times in five, though small ones can be far off."}, "notes": ["The gradients are for atoms at rest. Vzz is the tensor's principal value of largest size. A coupling is the size of eQVzz/h, for the isotope's tabulated quadrupole moment Q (Stone, IAEA, INDC(NDS)-0833, 2021). A site's number counts its element's sites in the structure's order.", "Spin–orbit coupling is left out, which can move the gradients at and beside W. In our tests it moved some heavy elements' by next to nothing, and Bi's in Bi₂Se₃ by over half.", "We haven't compared a gradient at W1, W2 and W3 with measurement, so the known error doesn't cover it."], "values": {"sites": {"Nb": {"Vzz_1e21_V_per_m2": 1.9, "asymmetry": 0.0, "Vzz_axis": "along c (towards a neighbouring W)", "isotope": "93Nb", "quadrupole_coupling_size_MHz": 14.7, "highest_NQR_line_MHz": 2.45}, "V1": {"Vzz_1e21_V_per_m2": 0.49, "asymmetry": 0.0, "isotope": "51V", "quadrupole_coupling_size_MHz": 0.62, "highest_NQR_line_MHz": 0.133}, "V2": {"Vzz_1e21_V_per_m2": 1.19, "asymmetry": 0.0, "isotope": "51V", "quadrupole_coupling_size_MHz": 1.49, "highest_NQR_line_MHz": 0.32}, "V3": {"Vzz_1e21_V_per_m2": 1.73, "asymmetry": 0.21, "isotope": "51V", "quadrupole_coupling_size_MHz": 2.17, "highest_NQR_line_MHz": 0.463}, "V4": {"Vzz_1e21_V_per_m2": 1.68, "asymmetry": 0.23, "isotope": "51V", "quadrupole_coupling_size_MHz": 2.11, "highest_NQR_line_MHz": 0.45}, "W1": {"Vzz_1e21_V_per_m2": -0.23, "asymmetry": 0.0}, "W2": {"Vzz_1e21_V_per_m2": 4.11, "asymmetry": 0.0}, "W3": {"Vzz_1e21_V_per_m2": 0.79, "asymmetry": 0.0}}}, "structure": {"cell": {"a": 4.959, "c": 8.074}, "sites": [["Nb", "1a", 0, 0, 0], ["V", "1b", "1/3", "2/3", 0.0613], ["V", "1b", "1/3", "2/3", 0.5605], ["V", "3d", 0.1641, 0.8359, 0.3139], ["V", "3d", 0.5027, 0.4973, 0.8082], ["W", "1a", 0, 0, 0.62], ["W", "1c", "2/3", "1/3", 0.1241], ["W", "1c", "2/3", "1/3", 0.5002]], "relaxed_in": "r²SCAN", "starting_structure": "a calculated one from the Alexandria database"}, "ground_state": {"method": "r²SCAN", "program": "our DFT code", "energy_above_hull_meV_per_atom": 25, "magnetic_order": "none"}, "repeats": [{"of": "a calculation of field gradients", "report": ["Electric field gradients at Nb, by VASP in r²SCAN, for the crystal at rest. Vzz is the tensor's principal value of largest size, in 10²¹ V/m², and η its asymmetry. C_Q is the size of eQVzz/h, for ⁹³Nb, which has spin 9/2 and Q = −320 mb. Every atom is held where it was in our DFT code's calculation of the field gradients.", "Nb: Vzz = +1.86 along c (towards a neighbouring W) and η = 0, so ⁹³Nb has C_Q = 14.4 MHz and its highest NQR line at 2.40 MHz.", "Vzz at other sites: V1 +0.37, V2 +1.06, V3 +1.64, V4 +1.59, W1 +0.21, W2 +3.54, W3 +0.93.", "Spin–orbit coupling is left out, which can move the gradients at and beside W.", "In our tests in r²SCAN, gradients of over 10²¹ V/m² differed between the two codes by 2.5% in the median, and by 14% or more at one site in ten.", "The number of sites follows from the structure, which the repeat holds, so it isn't checked."]}], "notes_on_the_results": {"notes": ["By Löwdin's projections, Nb's d orbitals hold 4.35 electrons, and dxy + dx²−y² − (dxz + dyz)/2 − dz² is +0.04, with z along the axis of Vzz. These counts move charge from anions to cations, so they compare only between sites with like neighbours, and to about 0.03 electron. A positive imbalance makes Vzz more positive, but uneven p orbitals, which aren't counted, often outweigh it.", "At V1, V2, V3, V4, W1, W2 and W3, a coarser mesh of k-points may change the gradient by up to a quarter, or by 0.04 × 10²¹ V/m² where it is small."]}, "run_times": {"this_property": ["Our DFT code, r²SCAN single point with electric field gradients (12 atoms, 1,352 k-points): 23 s on 16 vCPUs (AMD EPYC).", "Our DFT code, r²SCAN single point with electric field gradients (12 atoms, 600 k-points): 41 s on 4 vCPUs (AMD EPYC).", "Our DFT code, r²SCAN single point (12 atoms, 600 k-points): 60 s on 4 vCPUs (AMD EPYC).", "Together these used 13 vCPU-minutes."]}}